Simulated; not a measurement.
{"film": "amorphous In–Ga–Zn oxide (In:Ga:Zn = 1:4:1)", "defect": "an oxygen vacancy", "method": "Plane-wave PAW DFT in VASP 6.6.1, with the potentials In_d, Ga_d_GW, Zn, O and H, at 450 eV, in a periodic amorphous cell of about 72 metal atoms, made self-consistent at the one k-point (¼, ¼, ¼). Each run begins with a rough one in PBEsol, which in a charged cell gives a BRMIX warning, as it starts from neutral atoms. Every run is a single point at a structure that r²SCAN relaxed in our DFT code, in a cell that a learned potential had quenched. A defect's structure is a minimum from a search about one site. It needn't be the lowest there, nor its charge the stable one. The cell has one defect for about 100 O, and a uniform background cancels any charge. Its O are matched to the perfect film's by the least movement, which also names any vacant site, and a distance from the defect is from the nearest of that site and its H. r²SCAN and LAK are meta-GGAs, and HSE06 is a screened hybrid. A quadrupole coupling, as NMR sees it, is C_Q = eQV_zz/h, where V_zz is the largest principal value in size of the electric field gradient at the nucleus, with the atoms at rest and no spin. η is that tensor's asymmetry, from 0 to 1, and near 1 the sign of C_Q means little. Q is 2.85783 for ²H, −25.58 for ¹⁷O, 772 for ¹¹⁵In, 107 for ⁷¹Ga and 122 for ⁶⁷Zn, in mb (Pyykkö, Mol. Phys. 116, 1328, 2018), the last good to 8%. The cores are frozen, so their polarisation is left out. The atoms described are any H, any hydroxyl's O, the nearest metal to any H on metal and, where electrons are trapped, the nearby metal or pair of metals whose spheres gain most s electrons in r²SCAN. Beside an H, those must also match the metals that hold the electrons in our DFT code. If that leaves no O or no metal, the most changed one is added, which is that within 4 Å whose 1s level the defect moves most, up or down. In, Ga and Zn count as bonded to O within 2.65, 2.35 and 2.5 Å, and to H within 2.45, 2.2 and 2.25, and H to O within 1.3.", "film's_making": "The film is modelled by 8 cubic, periodic and stoichiometric cells of 174 atoms, with no surface and no hydrogen of their own. A learned potential cooled each from a melt, at 10 K/ps from 1,900 to 700 K, at no pressure. r²SCAN relaxed the cells to zero pressure, though a cube keeps a shear stress of about 1 GPa, and aged them: it put a vacancy (neutral, and +2) or a proton at each O, or a hydride beside each metal atom, relaxed, undid that and relaxed again, and kept any form that was over 0.04 eV lower with no O–O or metal–metal bond. A wider search can still find lower ones. A sputtered or ALD film isn't made so, and its structure may differ.", "known_errors": "Against PySCF's r²SCAN with all electrons in 11 small molecules, the gradients at In, Ga and Zn were on average 10 to 12% too small with the usual potentials, and 2 to 4% with semicore ones, which free the next s and p shells. With either they were about 4% too small at O, and 3% too large at H. In four cells of amorphous InGaZnO₄, semicore potentials raised In's by 10%, Ga's by 9% and Zn's by 4%. No value here is corrected for that. In five defects' cells with the usual potentials, a cutoff of 600 eV or four k-points moved an element's in r²SCAN by under 1% on average. No larger cell was tried, and no second code has repeated a film.", "lab_check": "Against seven measured couplings of Zn, Ga and O in crystalline oxides and hydroxides, r²SCAN's median miss was 20%, which misses our bar of 15%, LAK's 20% and HSE06's 18%. r²SCAN's were 20 to 26% too small at three Ga, 43% at the one Zn, and up to 17% too large at three O. With semicore potentials, which we tried afterwards, its median miss was 18%. We found none at In or H, or in a film.", "series": "Quadrupole couplings: oxygen vacancies in amorphous In–Ga–Zn oxide (In:Ga:Zn = 1:4:1)", "cell": {"name": "cell 8, site 82", "atoms_with_no_defect": "In12 Ga48 Zn12 O102", "side_Å": 12.8, "film's_density_g/cm³": 5.53}, "charge": "0", "metals_about_the_vacant_site_in_the_perfect_film": "Ga3", "atoms_within_4_Å_of_the_defect_or_described_below,_by_their_numbers_in_this_cell,_xyz_in_Å": "the vacant site: 0.00 0.00 0.00; Ga 59: 1.18 0.40 0.88; Ga 33: -1.29 0.40 1.09; O 87: 2.10 0.75 -0.70; Ga 16: 1.37 -0.44 -2.02; O 152: 0.25 0.96 -2.65; O 120: 2.02 -1.90 -0.82; O 92: -0.44 -2.42 1.54; O 83: -2.14 -0.37 -2.03; O 132: -1.22 2.38 1.32; O 167: 2.15 -0.80 1.93; O 127: -0.89 0.15 2.95; O 135: -3.08 0.20 0.61; O 104: 1.61 1.86 2.17; Ga 40: -1.55 1.22 -2.63; Ga 42: 2.09 2.51 -1.19; Ga 35: 1.35 -2.41 2.17; O 107: 0.55 -1.98 -2.90; Ga 47: -0.91 3.52 -0.13; Ga 26: -3.42 -1.08 -0.70; O 161: 0.92 3.58 -0.25; O 166: -1.53 2.93 -1.78; Ga 49: 0.33 1.45 3.50; O 105: -2.49 -2.74 -1.02; In 2: -1.53 -2.26 -2.83", "nuclei": [{"nucleus": "¹⁷O of atom 135", "is": "the most changed O within 4 Å", "neighbours_(and_how_many_O_each_metal_has)": "Ga at 1.86 Å (5 O), Ga at 1.86 Å (3 O)", "from_the_defect_Å": 3.15, "in_the_perfect_film": "Ga at 1.83 Å (4 O), Ga at 1.87 Å (5 O), Ga at 2.26 Å (6 O)", "moved_from_there_Å": 0.14, "in_the_perfect_film_in_r²SCAN": {"C_Q_MHz": 6.7, "η": 0.34}, "C_Q_MHz": {"r²SCAN": 6.57, "LAK": 6.25, "HSE06": 6.75}, "η": {"r²SCAN": 0.4, "LAK": 0.41, "HSE06": 0.39}}, {"nucleus": "⁷¹Ga of atom 33", "is": "a metal with a share of the trapped electrons", "neighbours": "O at 1.86, 1.92 and 1.99 Å; nearest metal Ga at 2.47 Å", "from_the_defect_Å": 1.73, "in_the_perfect_film": "O at 1.83, 1.84, 1.86 and 1.96 Å; nearest metal Ga at 3.05 Å", "moved_from_there_Å": 0.17, "s_electrons_gained_in_r²SCAN": 0.1, "in_the_perfect_film_in_r²SCAN": {"C_Q_MHz": 24.1, "η": 0.85}, "C_Q_MHz": {"r²SCAN": -26.4, "LAK": -27.6, "HSE06": -28.0}, "η": {"r²SCAN": 0.91, "LAK": 0.89, "HSE06": 0.88}}, {"nucleus": "⁷¹Ga of atom 59", "is": "a metal with a share of the trapped electrons", "neighbours": "O at 1.86, 1.87 and 2.00 Å; nearest metal Ga at 2.47 Å", "from_the_defect_Å": 1.52, "in_the_perfect_film": "O at 1.83, 1.85, 1.87 and 1.91 Å; nearest metal Ga at 2.80 Å", "moved_from_there_Å": 0.42, "s_electrons_gained_in_r²SCAN": 0.09, "in_the_perfect_film_in_r²SCAN": {"C_Q_MHz": -20.1, "η": 0.3}, "C_Q_MHz": {"r²SCAN": 23.4, "LAK": 24.2, "HSE06": 24.1}, "η": {"r²SCAN": 0.56, "LAK": 0.63, "HSE06": 0.59}}], "other_atoms_within_4_Å": {"columns": "the atom (and its neighbours), its distance from the defect in Å, C_Q in MHz in the perfect film in r²SCAN, the same here in r²SCAN, LAK and HSE06, and η here in r²SCAN", "rows": ["O 87 (Ga3) 2.34 4.04 4.61 4.33 4.79 0.25", "Ga 16 (5 O, was 6 O) 2.48 26.1 19.5 19.6 20.1 0.18", "O 152 (Ga2Zn) 2.84 3.88 4.33 4.04 4.49 0.83", "O 120 (Ga2Zn) 2.89 3.74 4.14 4.01 4.22 0.48", "O 92 (Ga3) 2.90 4.95 4.45 4.25 4.54 0.24", "O 83 (InGa2) 2.97 5.50 5.20 4.88 5.39 0.65", "O 132 (Ga3) 2.98 4.70 4.73 4.47 4.85 0.45", "O 167 (InGa2) 3.00 5.20 5.29 4.95 5.46 0.12", "O 127 (Ga3) 3.08 5.12 4.20 3.99 4.37 0.56", "O 104 (In2Ga2) 3.28 3.81 3.27 3.19 3.28 0.45", "Ga 40 (4 O) 3.29 25.4 24.1 24.0 24.9 0.23", "Ga 42 (4 O) 3.47 13.3 13.1 13.2 13.6 0.40", "Ga 35 (4 O) 3.51 20.3 21.5 21.6 22.3 0.23", "O 107 (In2GaZn) 3.56 2.04 -2.36 -2.13 -2.59 0.91", "Ga 47 (4 O) 3.63 12.7 11.2 11.2 11.4 0.71", "Ga 26 (5 O) 3.65 -13.3 -15.6 -15.7 -16.3 0.44", "O 161 (InGa2) 3.70 4.92 4.84 4.56 5.04 0.62", "O 166 (Ga3) 3.75 6.25 6.28 5.97 6.43 0.18", "Ga 49 (4 O) 3.80 -16.6 -13.8 -13.8 -14.1 0.57", "O 105 (InGa2) 3.84 3.29 3.18 2.89 3.42 0.77", "In 2 (5 O) 3.93 120 116 113 123 0.81"]}, "run_times": ["r²SCAN ground state, with core levels and field gradients, in VASP, 2 runs (173 to 174 atoms): 799 to 1,038 s each on 16 vCPUs (AMD EPYC).", "LAK ground state, with core levels and field gradients, in VASP (173 atoms): 927 s on 16 vCPUs (AMD EPYC).", "HSE06 ground state, with core levels and field gradients, in VASP (173 atoms): 3,344 s on 16 vCPUs (Intel Xeon)."]}